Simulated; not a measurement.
{"formula": "La2Rh3Ir", "space_group": "R-3m", "property": "Mössbauer parameters", "of": {"nucleus": "193Ir"}, "method": {"name": "r²SCAN", "program": "dft", "known_error": "These runs use's own PAW data, which differ from the ground state's."}, "notes": ["Spin–orbit coupling is left out, which can move the gradients at and beside Ir. In our tests it moved some heavy elements' by next to nothing, and Bi's in Bi₂Se₃ by over half."], "values": {"sites": {"Ir": {"isomer_shift_mm_per_s": 1.42, "quadrupole_splitting_mm_per_s": -3.78, "Vzz_1e21_V_per_m2": -24.5, "asymmetry": 0, "Vzz_axis": "along c"}}}, "structure": {"cell": {"a": 5.419, "c": 13.277}, "sites": [["La", "6c", 0, 0, 0.3748], ["Rh", "9d", 0.5, 0, 0.5], ["Ir", "3a", 0, 0, 0]], "relaxed_in": "r²SCAN", "starting_structure": "a calculated one from the Alexandria database"}, "ground_state": {"method": "r²SCAN", "program": "dft", "energy_above_hull_meV_per_atom": 0, "magnetic_order": "none"}, "notes_on_the_results": {"notes": ["The parameters are for atoms at rest. Velocities are for the γ ray of 73 keV. The splitting has the sign of eQVzz, for the ground level's tabulated quadrupole moment Q of +751 mb (Stone, IAEA, INDC(NDS)-0833, 2021).", "By Löwdin's projections in the DFT code, Ir's d orbitals hold 7.99 electrons, and dxy + dx²−y² − (dxz + dyz)/2 − dz² is +0.22, with z along the axis of Vzz. These counts move charge from anions to cations, so they compare only between sites with like neighbours, and to about 0.03 electron. A positive imbalance makes Vzz more positive, but uneven p orbitals, which aren't counted, often outweigh it.", "The isomer shift is against Ir metal, from the density at the nucleus by a straight line that is fitted to the measured shifts of 7 sites. So few sites make the known error itself unsure, and five of them are complex ions, which we calculated in salts of our own choice."]}, "run_times": {"this_property": ["r²SCAN single point with electric field gradients (6 atoms, 15×15×15 k-mesh): 48 s on 4 vCPUs (Intel Xeon).", "r²SCAN single point with electric field gradients on a coarser k-mesh as a check (6 atoms, 12×12×12 k-mesh): 39 s on 4 vCPUs (Intel Xeon).", "r²SCAN single point (6 atoms, 9×9×9 k-mesh): 18 s on 4 vCPUs (AMD EPYC).", "Together these used 7.0 vCPU-minutes."]}}